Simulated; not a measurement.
{"material": "amorphous TiO₂ on monolayer WS₂", "family": "amorphous insulators on monolayer channels", "design": {"channel": "WS2", "host": "Ti", "guest": null, "share": 0.1, "nitrogen": 0}, "what": "band alignment of amorphous TiO₂ and monolayer WS₂, as the mean of 16 stacks", "method": "A stack is periodic, with one perfect trigonal prismatic sheet of 12 formula units between the two faces of a film of the insulator. The film was melted and quenched alone by the learned potential PET-MAD, with every mass set to 25 u, and four hydrogens on each face, which extra anions balance (two H₂O in an oxide). Restraints kept it within 21 Å, the anions apart, and each hydrogen on an anion near its face. That potential, with D3's dispersion, laid the sheet on the film and set the stack's height. Then r²SCAN+rVV10 relaxed its atoms for up to about eight steps at Γ, and r²SCAN at one other k-point lined up the sheet and the film's middle by the potentials at their atoms. The insulator's edges are medians over 6 cells of the glass alone, which PET-MAD quenched and r²SCAN relaxed. They are from PBE0 with 1/ε∞ of exact exchange, in one snapshot of PET-MAD's zero-point and 300 K vibrations. The sheet is cut from the 2H crystal, as r²SCAN+rVV10 relaxes that. Its edges are the free sheet's in HSE06, each moved as spin–orbit coupling moves r²SCAN's. The code is our DFT code, but for the crystal, the spin–orbit shifts and the glass's ε∞, which are VASP's. VASP is version 6.6.1, in our patched build r9 for the channel, and our patched build r10 for the permittivity. Stacks and cells of the glass are tested by their structures, with limits of our own, and those that fail are left out of the means. A stack fails if its film flew apart in the melt, if its film is polarised, if it holds a molecule of N₂, or if it partly crystallised. A cell of the glass fails for either of the last two reasons, and also counts as partly crystallised if neighbouring cations' bond-order vectors q₆ overlap by over 0.5 on average. One with a bond between two anions is also run in r²SCAN on 2×2×2 k-points, and fails unless it has a gap of at least 0.5 eV there. Any that fail several tests are counted under only one. The method's own check against measurements was made without these tests. A film counts as polarised if its ions' formal charges, such as −2 for O, add up to a dipole of over 15 e Å, or if its potential varies by over 1 eV with depth. That potential is r²SCAN's at the atoms, less the bulk glass's, averaged over each of six layers 3 Å deep, and without the part that the two surfaces share in the median of this design's films. In 4 of the 6 cells of the glass that count, the conduction edge passes over a different number of empty levels in the snapshot than at rest, so its shift with the vibrations is partly a change of level. PET-MAD gives forces in two ways, as the gradient of its energy and by a quicker direct prediction, which needn't agree with it. The glass alone was quenched with the gradient. The stacks, and the glasses in the method's own check against measurements, were quenched with the direct forces. The optical permittivity is from r²SCAN in VASP.", "check_against_measurements": {"summary": "This method failed its check, against 20 barriers for holes by photoemission on MoS₂ and WS₂ of one or more layers. A change of insulator was 1.31 eV off (root mean square), where 0.5 was allowed and predicting no change gives 1.28. The values were 1.0 eV off, and the worst, one each of TiO₂ and ZnO, 2.5 eV. Three changes of channel on silica were 0.95 eV off, against 0.57. Six conduction edges by internal photoemission were from 0.4 eV too low to 1.4 eV too high. These figures are from before hydrogen was tethered to the anions in the melt. The channel's gap, which the barrier for electrons subtracts, is unchecked, as are the density, the permittivity and the bonds.", "properties": {}}, "caveats": ["A stack has a gap if r²SCAN gives it over 0.3 eV at its one k-point. The others are averaged in, and the mean is unsound if they are the majority.", "By our own rule, a cell is partly crystallised if its cations' strongest Bragg peak is over half a perfect crystal's. Glassy ones have 0.15 to 0.4 of it, and some lie between.", "The hybrid's gaps of these glasses can miss those of real films by about 2 eV either way. Silica's is 9.9 eV against a measured 8.9 (Afanas'ev and Stesmans, 2000).", "The quick quench leaves defects in some films, such as molecules of water, or silicon with under four anions."], "caution": "Some of these results are doubtful; see the notes after them.", "percent_of_stacks_with_a_gap": 100.0, "channel_gap_ev": 2.09, "values": {"electron_barrier_ev": 0.059, "hole_barrier_ev": 2.668, "insulator_gap_ev": 4.817, "density_g_cm3": 3.211, "optical_permittivity": 4.547}, "standard_errors_of_sampling": {"electron_barrier_ev": 0.092, "hole_barrier_ev": 0.103, "insulator_gap_ev": 0.05, "density_g_cm3": 0.07, "optical_permittivity": 0.113}, "standard_deviation_between_stacks_ev": 0.351, "with_the_glass_edges_from": {"r2scan": {"electron_barrier_ev": -0.686, "hole_barrier_ev": 1.915}, "hse06": {"electron_barrier_ev": -0.143, "hole_barrier_ev": 2.554}, "dielectric_dependent_pbe0_at_rest": {"electron_barrier_ev": 0.11, "hole_barrier_ev": 2.788}}, "tests_of_the_structures": {"stacks": {"calculated": 16, "passed": 16}, "cells_of_the_glass": {"calculated": 6, "passed": 6}}, "estimate_for_four_sheets": {"how": "No such stack was calculated. Four free sheets' edges are placed by the potentials at their outermost sheet's atoms, in the monolayer's line-up. They are from a 6×6 k-mesh, which can widen the gap by about 0.1 eV.", "electron_barrier_ev": 0.094, "hole_barrier_ev": 3.049, "channel_gap_ev": 1.674}, "definitions": "The barrier for holes is the channel's valence edge less the insulator's, and that for electrons is the insulator's conduction edge less the channel's. By our own rule, the glass's valence edge passes over one filled level for every 20 anions, which in oxides usually puts it 0.2 to 0.7 eV under the highest, and with nitrogen can put it further. Its conduction edge passes over up to as many empty levels that are spread over fewer than ten atoms.", "notes_on_the_results": {"caveats": ["The barriers rest on the dipoles of the film's faces, which the potential and the assumed amount of hydrogen set, and the standard errors leave that out. The potential feels no long-range field, and nothing keeps a film unpolarised. So a stack's barriers are for the film's middle, between faces whose own can differ by up to 1 eV in the stacks that count. An insulator that is grown on a sheet may meet it quite differently, and its screening of the sheet's gap isn't included."]}, "run_times": ["r²SCAN and HSE06 on the channel in our DFT code, 2 runs (3 to 12 atoms): 22 to 28 s each on 16 vCPUs (AMD EPYC, Intel Xeon).", "melt and quench of the film with PET-MAD, 16 runs (126 atoms): 887 to 2,590 s each on 4 vCPUs (AMD EPYC, Intel Xeon).", "relaxation of the sheet on the film with PET-MAD and D3, 16 runs (162 atoms): 383 to 640 s each on 4 vCPUs (AMD EPYC).", "r²SCAN+rVV10 relaxation of the stack in our DFT code, 16 runs (162 atoms): 61 to 363 s each on 16 vCPUs (AMD EPYC, Intel Xeon).", "melt, quench and vibrations of the glass with PET-MAD, on its energy's gradient, 6 runs (105 atoms): 2,261 to 3,244 s each on 4 vCPUs (Intel Xeon).", "r²SCAN relaxation of the glass in our DFT code, 6 runs (105 atoms): 160 to 539 s each on 16 vCPUs (AMD EPYC).", "levels of the glass in our DFT code, once with HSE06 and twice with dielectric-dependent PBE0, 6 runs (105 atoms): 272 to 1,364 s each on 16 vCPUs (AMD EPYC, Intel Xeon)."]}